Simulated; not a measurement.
{"formula": "RbBr", "space_group": "Fm-3m", "property": "the optical frequencies, with the atoms that move in each", "method": {"name": "lattice dynamics at Γ, starting from the crystal as relaxed in PBE", "program": "our DFT code", "run_in": "PBE", "as_run": ["Our DFT code calculated the vibrations at Γ by perturbation theory in PBE, for the relaxed crystal."], "in_general": "The harmonic frequencies at the zone centre of the primitive cell are calculated in the ground state's own method and magnetic order, for a metal or an insulator. They leave out the longitudinal shift, anharmonicity and the rest of the zone, so they can't show that a crystal is stable. Against 15 or more crystals' measurements, r²SCAN's and HSE06's highest frequency was typically 2 or 3% off, more if soft. Our DFT code gives the force constants, or VASP the forces on displaced atoms, from which our own scripts take them. The scripts impose the crystal's symmetry and the acoustic sum rule, and find the modes."}, "notes": ["Our DFT code calculated the vibrations at Γ by perturbation theory in PBE, for the relaxed crystal."], "structure": {"cell": {"a": 7.018}, "sites": [["Rb", "4a", 0, 0, 0], ["Br", "4b", 0.5, 0.5, 0.5]], "relaxed_in": "PBE", "starting_structure": "a measured one from the Crystallography Open Database"}, "values": {"lowest_optical_vibration_at_Γ_in_cm⁻¹": 76, "highest_vibration_at_Γ_without_the_longitudinal_shift_in_cm⁻¹": 76}, "notes_on_the_results": {"notes": ["Optical vibrations at Γ in cm⁻¹: 76 (×3). Its kinetic energy is 52% Br and 48% Rb. In a polar crystal these are the transverse frequencies.", "Each element's frequency in cm⁻¹, if one of its atoms moved in every primitive cell, all in step, with the other atoms held, as a root mean square over sites and directions: Rb 53 and Br 55. The root mean square of all the frequencies at Γ, with the three acoustic ones as zero, is 54 cm⁻¹."]}, "run_times": {"this_calculation": ["Our DFT code, PBE DFPT Γ-point phonons with their ground state (2 atoms, 5×5×5 k-mesh): 3 s on 4 vCPUs (Intel Xeon)."]}}